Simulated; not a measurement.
{"case": "Pt in place of Ti at the interface of C54-TiSi₂(010) on Si(001)", "method": "The results below are calculated by density functional theory, and not measured. Each follows the name of its functional. The learned potential PET-MAD relaxed 225 starting structures. From its lowest and undistorted sites, r²SCAN in our DFT code (PAW, 500 eV, Gaussian smearing of 0.1 eV) relaxed 19 to 0.02 eV/Å on a shifted 3×3 k-mesh, and gave the listed sites' values on 5×5. The slab has a dipole correction. Its two ends are held, at the distance that PET-MAD's relaxation or else the clean cell gave, unless r²SCAN's stress across it was over 0.3 GPa and so reset that. HSE06, also in our DFT code, ran on the whole cell at r²SCAN's structures. Its value is its difference from r²SCAN on 3×3, added to r²SCAN's. Taking that on 2×2 instead moves the energies and shifts that are given by up to 0.06 eV. For 3 of HSE06's sites our DFT code warned that a state with a gap or unpaired electrons might lie lower, which wasn't pursued. Band edges are the bulk crystal's in the same functional, placed in the cell by the potential at its atoms. For the lower density, only each region's lowest site, and any undistorted rival of a distorted one, were relaxed again by r²SCAN in a wider cell, with spin where they had it and values on 3×3. The meshes leave a change of under about 0.03 eV between the densities unresolved. A site has spin only where a moment is given. Nothing has spin–orbit coupling.", "check_against_measurements": "This method failed its check against measurements: r²SCAN missed 14 segregation and partition energies at silicides and germanides by 0.46 eV (root mean square), against 0.28 eV for guessing zero, though nearly all of those rest on one study each and about half weren't at equilibrium. Its shifts at the lowest site missed 22 measured changes in the effective barrier, mostly at unknown densities of dopant, by 0.26 eV, against 0.29 eV for guessing no change, and had the right sign for only 11 of the 15 that were 0.1 eV or more. No measurement tested the segregation energy from the semiconductor's interior, which site is lowest, the barriers themselves, or any value in HSE06 or at the lower density.", "numerical_checks": "In 24 cases at contacts, r²SCAN single points in VASP came within 0.08 eV of our DFT code's for one segregation energy each and any shift, and a finer k-mesh moved those by up to 0.04 eV. A longer search found no lower site for that energy but for a form of Se in Si that only a dense sheet can take. A slab thinner by a fifth moved four dopants' energies at one contact by up to 0.07 eV from the semiconductor's interior and 0.13 eV from the metal's.", "limits": "This is one ordered interface at 0 K, with one dopant atom in each cell. It has no steps, dislocations, vacancies, clusters or second phases, which can dominate a real sample, and nothing tests whether so much of the dopant would dissolve.", "interface": "Calculated figures here are r²SCAN's, unless another method is named. C54-TiSi₂ (space group Fddd, with a = 8.23, b = 4.78 and c = 8.52 Å before straining) is laid with its (010) face on Si(001), and its [1 0 0] direction along the semiconductor's [3 1 0]. The semiconductor has r²SCAN's own lattice, and the contact is strained to fit it, by +4.6% along that direction and +1.0% across it. That leaves it under a mean tension of 5.6 GPa, which a relaxed film lacks. That stress lowers a dopant's energy inside the contact by about 0.17 eV for each 5 Å³ that it adds, and does the opposite for one that shrinks the crystal. This orientation was picked because it fits a small cell, and needn't be the one in which a real film grows. The Si ends in a plane of 5 Si, with 1 bond between those atoms. The next plane has 1 Ti, and the one over it 4 Si and 2 Ti. The bonds from the semiconductor to the contact, up to 1.2 times the sum of the covalent radii, are 18 Si–Ti of 2.52 to 3.15 Å and 6 Si–Si of 2.41 to 2.45 Å. The slab has 29 Å of the semiconductor under 17 Å of the contact. The contact's far face is held on the strained crystal's sites, and is bare. The clean slab is calculated without spin, though r²SCAN would give that face moments of up to 0.5 μB an atom. Hydrogen closes every bond of the semiconductor's far face. The learned potential PET-MAD searched over where each crystal ends and how the two lie, with single atoms of Ti and Si added or removed, and r²SCAN relaxed 10 of its lowest structures. The lowest of those was taken. Short anneals with that potential then found no lower arrangement of the same atoms. The search may have missed a lower structure, and kept only abrupt ones, so any mixing or further reaction of the two crystals is left out. The structure wasn't compared with a measured one.", "definitions": "The segregation energy is that of the cell with Pt on the lowest site found at the interface, less that with it on the lowest found in one side's interior, both in place of Ti. It is negative where the dopant prefers the interface, which reaches from about 3.4 Å under the boundary to 4.2 Å over it. The boundary is the height at which Si, below, meets C54-TiSi₂. The energies in sites count from that lowest site at the interface. Every cell is neutral and has one dopant, so in an interior too the dopants form a sheet. Its carriers can pass to the other side, 1 to 2 nm away, so that reference isn't a bulk crystal's at a set Fermi level. The shift is the doped cell's barrier for electrons less the clean cell's, from the electrostatic potential at the deep atoms of each side, so that it includes any band bending in the first 1 to 2 nm. The barrier for holes changes by as much the other way. A barrier lies between the Fermi level and a band edge of bulk Si, and is negative where the Fermi level is in that band. Pt was also tried in place of Si or as an interstitial, with DFT only where the potential put that near the lowest. Sites that replace different atoms are compared at the chemical potentials that the crystals Si and TiSi₂ set.", "warnings": ["In r²SCAN the fit leaves C54-TiSi₂ under a mean tension of 5.6 GPa, which can move a misfitting dopant's energy there by tenths of an eV from a relaxed film's.", "Some of these results are doubtful; see the notes after them."], "dopant_density_in_1e14_per_cm2": 1.35, "segregation_energy_eV": {"from the interior of C54-TiSi₂": {"r2SCAN": -0.97, "HSE06": -1.06}}, "electron_barrier_shift_eV": {"r2SCAN": 0.04, "HSE06": 0.06}, "lowest_site_at_the_interface": {"relaxed_in": "r2SCAN", "place": "the second atomic layer of C54-TiSi₂", "sort": "in place of Ti", "height_over_the_boundary_A": 1.5, "neighbours": "7 Si at 2.38 to 2.87 Å and 3 Ti at 2.96 to 3.38 Å", "replaces_atom": 136, "largest_move_of_another_atom_A": 0.9}, "barriers_eV": {"r2SCAN": {"clean": {"for electrons": 0.27, "for holes": 0.51}, "doped": {"for electrons": 0.31, "for holes": 0.47}}, "HSE06": {"clean": {"for electrons": 0.38, "for holes": 0.77}, "doped": {"for electrons": 0.44, "for holes": 0.71}}}, "at_a_lower_density_in_r2SCAN": {"dopant_density_in_1e14_per_cm2": 0.67, "segregation_energy_eV": {"from the interior of C54-TiSi₂": -0.95}, "electron_barrier_shift_eV": 0.02, "neighbours_at_the_interface": "7 Si at 2.40 to 2.89 Å and 3 Ti at 2.94 to 3.42 Å"}, "over_all_sorts_of_site_in_r2SCAN": {"lowest_sort": {"at the interface": "in place of Si", "inside Si": "in place of Si", "inside C54-TiSi₂": "in place of Ti"}, "segregation_energy_eV": {"from the interior of Si": -3.4, "from the interior of C54-TiSi₂": -2.65}, "electron_barrier_shift_eV": 0.17}, "sites": [{"relaxed_in": "r2SCAN", "place": "the interior of Si", "sort": "in place of Si", "height_over_the_boundary_A": -15.0, "neighbours": "4 Si at 2.33 to 2.34 Å", "replaces_atom": 53, "counts_as_the_interface": false, "energy_eV": {"r2SCAN": 1.72}}, {"relaxed_in": "r2SCAN", "place": "the first atomic layer of Si", "sort": "in place of Si", "height_over_the_boundary_A": 0.4, "neighbours": "6 Si at 2.39 to 2.54 Å and 2 Ti at 3.13 to 3.14 Å", "replaces_atom": 105, "counts_as_the_interface": true, "energy_eV": {"r2SCAN": -1.68, "HSE06": -1.44}, "electron_barrier_shift_eV": {"r2SCAN": 0.17, "HSE06": 0.21}}, {"relaxed_in": "r2SCAN", "place": "the first atomic layer of C54-TiSi₂", "sort": "in place of Ti", "height_over_the_boundary_A": 0.4, "neighbours": "7 Si at 2.35 to 2.96 Å and 1 Ti at 3.02 Å", "replaces_atom": 151, "moved_off_that_site_A": 0.5, "counts_as_the_interface": true, "energy_eV": {"r2SCAN": 0.41}, "electron_barrier_shift_eV": {"r2SCAN": 0.08}}, {"relaxed_in": "r2SCAN", "place": "the first atomic layer of C54-TiSi₂", "sort": "in place of Ti", "height_over_the_boundary_A": 0.6, "neighbours": "7 Si at 2.43 to 2.74 Å and 1 Ti at 2.84 Å", "replaces_atom": 151, "moved_off_that_site_A": 1.0, "largest_move_of_another_atom_A": 0.7, "counts_as_the_interface": true, "energy_eV": {"r2SCAN": 0.35}, "electron_barrier_shift_eV": {"r2SCAN": 0.21}}, {"relaxed_in": "r2SCAN", "place": "the second atomic layer of C54-TiSi₂", "sort": "in place of Ti", "height_over_the_boundary_A": 1.5, "neighbours": "7 Si at 2.38 to 2.87 Å and 3 Ti at 2.96 to 3.38 Å", "replaces_atom": 136, "largest_move_of_another_atom_A": 0.9, "counts_as_the_interface": true, "energy_eV": {"r2SCAN": 0.0, "HSE06": 0.0}, "electron_barrier_shift_eV": {"r2SCAN": 0.04, "HSE06": 0.06}}, {"relaxed_in": "r2SCAN", "place": "the second atomic layer of C54-TiSi₂", "sort": "in place of Ti", "height_over_the_boundary_A": 1.8, "neighbours": "7 Si at 2.37 to 2.77 Å and 2 Ti at 3.12 to 3.14 Å", "replaces_atom": 136, "moved_off_that_site_A": 0.6, "largest_move_of_another_atom_A": 0.9, "counts_as_the_interface": true, "energy_eV": {"r2SCAN": 0.31}, "electron_barrier_shift_eV": {"r2SCAN": -0.04}}, {"relaxed_in": "r2SCAN", "place": "the interior of C54-TiSi₂", "sort": "in place of Ti", "height_over_the_boundary_A": 8.3, "neighbours": "10 Si at 2.58 to 3.09 Å and 4 Ti at 3.25 to 3.30 Å", "replaces_atom": 155, "counts_as_the_interface": false, "energy_eV": {"r2SCAN": 0.99}}, {"relaxed_in": "r2SCAN", "place": "the interior of C54-TiSi₂", "sort": "in place of Ti", "height_over_the_boundary_A": 9.5, "neighbours": "10 Si at 2.58 to 3.09 Å and 4 Ti at 3.27 to 3.28 Å", "replaces_atom": 183, "counts_as_the_interface": false, "energy_eV": {"r2SCAN": 0.97, "HSE06": 1.06}}], "change_in_an_electrons_potential_energy": {"about": "In r²SCAN, with the dopant on that lowest site: the median over the other atoms in slices of 4 Å, against the deep atoms of Si.", "height_over_the_boundary_A": [-29, -26, -22, -18, -14, -10, -6, -2, 2, 6, 10, 14, 17], "eV": [0.0, 0.0, 0.0, 0.0, 0.0, 0.0, 0.01, -0.04, -0.08, -0.06, -0.04, -0.04, -0.04]}, "structures": {"about": "Cartesian positions in Å, both relaxed in r²SCAN. The doped one has the lowest site at the interface, and began as the clean one with that atom replaced. Atoms count from 1.", "cell": [[3.8496, 7.6993, 0.0], [-7.6993, 3.8496, 0.0], [0.0, 0.0, 59.586]], "boundary_z": 36.43, "held_atoms": [1, 2, 9, 10, 17, 18, 25, 26, 33, 34, 41, 42, 43, 44, 45, 46, 47, 48, 49, 50, 173, 174, 175, 176, 177, 178, 200, 201, 202, 203, 204, 205], "clean": ["Si -3.531 3.839 7.873", "Si -3.879 5.763 9.159", "Si -1.948 1.913 10.519", "Si -1.911 3.838 11.879", "Si -3.836 11.537 13.239", "Si 0.011 1.913 14.600", "Si -1.914 9.612 15.961", "Si -5.763 3.837 17.322", "Si -3.531 7.689 7.875", "Si -3.879 9.614 9.160", "Si -1.949 5.763 10.519", "Si -1.911 7.688 11.878", "Si 0.014 3.838 13.239", "Si 0.011 5.762 14.600", "Si -5.763 5.762 15.961", "Si -5.763 7.687 17.322", "Si -7.380 3.839 7.875", "Si -0.028 1.913 9.161", "Si -1.948 9.613 10.519", "Si -5.760 3.838 11.879", "Si 0.014 7.687 13.239", "Si 0.011 9.612 14.600", "Si 1.936 5.762 15.961", "Si 1.936 7.686 17.322", "Si 0.321 3.838 7.875", "Si -0.029 5.763 9.159", "Si -5.798 5.763 10.520", "Si -5.761 7.688 11.879", "Si -3.836 3.838 13.240", "Si -3.839 5.763 14.600", "Si -1.914 1.912 15.961", "Si -1.913 3.837 17.321", "Si 0.317 7.688 7.872", "Si -0.027 9.613 9.159", "Si 1.900 5.764 10.519", "Si 1.938 7.688 11.879", "Si -3.836 7.688 13.239", "Si -3.838 9.612 14.600", "Si -1.914 5.762 15.961", "Si -1.913 7.687 17.322", "H -2.058 3.840 7.670", "H -4.098 3.837 6.500", "H -4.095 7.688 6.501", "H -2.058 7.689 7.674", "H -5.907 3.838 7.671", "H 3.602 7.690 6.502", "H -0.246 3.837 6.502", "H 1.794 3.838 7.672", "H 1.790 7.686 7.668", "H -0.251 7.690 6.500", "Si 0.012 7.686 18.684", "Si 0.012 9.612 20.044", "Si 1.936 5.760 21.405", "Si 1.936 7.684 22.766", "Si -3.835 7.686 24.127", "Si -3.837 9.610 25.489", "Si -1.905 5.751 26.850", "Si -1.908 7.671 28.208", "Si 0.021 3.839 29.586", "Si -3.837 3.837 18.683", "Si -3.837 5.761 20.044", "Si -1.913 1.911 21.406", "Si -1.912 3.836 22.767", "Si -3.840 11.534 24.127", "Si 0.008 1.909 25.487", "Si -1.916 9.605 26.854", "Si -5.755 3.841 28.201", "Si 0.012 7.683 29.579", "Si -3.838 7.686 18.683", "Si -3.838 9.611 20.044", "Si -1.913 5.761 21.406", "Si -1.911 7.687 22.766", "Si 0.015 3.834 24.127", "Si 0.018 5.758 25.489", "Si -5.761 5.760 26.838", "Si -5.768 7.680 28.202", "Si -3.844 3.828 29.583", "Si -3.838 11.536 18.683", "Si 0.012 1.912 20.044", "Si -1.912 9.611 21.405", "Si -5.764 3.837 22.766", "Si 0.012 7.685 24.130", "Si 0.008 9.612 25.489", "Si 1.941 5.765 26.854", "Si 1.934 7.698 28.210", "Si -3.843 7.651 29.551", "Si 0.011 3.836 18.683", "Si 0.012 5.761 20.044", "Si -5.762 5.761 21.404", "Si -5.760 7.684 22.766", "Si -3.839 3.836 24.126", "Si -3.831 5.761 25.487", "Si -1.919 1.918 26.850", "Si -1.911 3.834 28.227", "Si -7.679 3.871 29.552", "Si 0.011 5.763 30.950", "Si -5.757 5.755 32.384", "Si -5.655 7.774 33.661", "Si -3.944 3.662 35.020", "Si -4.582 5.644 36.228", "Si 0.014 9.603 30.949", "Si 1.999 5.780 32.226", "Si 2.007 7.657 33.621", "Si -3.801 7.712 35.158", "Si -3.839 9.612 36.748", "Si -3.857 5.744 30.957", "Si -1.898 1.907 32.310", "Si -1.922 3.835 33.662", "Si 3.833 7.658 35.160", "Si 0.685 2.072 36.230", "Si -3.834 9.611 30.833", "Si -1.931 5.760 32.307", "Si -1.978 7.708 33.617", "Si 0.112 4.029 34.951", "Si -0.353 5.997 36.362", "Si 0.034 1.926 30.965", "Si -1.970 9.592 32.232", "Si -5.851 3.742 33.677", "Si 0.014 7.683 34.804", "Si 0.394 9.356 36.374", "Ti -2.752 6.849 37.665", "Ti -5.762 5.777 38.760", "Si 1.625 6.012 37.725", "Si -0.051 3.373 38.125", "Si -2.544 2.439 38.929", "Si -1.269 5.300 38.936", "Ti -4.808 2.893 40.024", "Ti -3.836 9.631 41.186", "Si -0.351 2.052 40.127", "Si 2.253 7.442 40.070", "Si -0.561 6.504 41.273", "Si 0.587 8.920 41.274", "Ti -2.869 6.760 42.425", "Si 1.619 6.043 42.448", "Si 0.325 3.584 42.434", "Ti -1.080 0.867 37.678", "Ti 0.019 7.718 38.804", "Si -3.754 4.366 38.090", "Si -1.603 9.394 37.723", "Si -4.512 8.205 38.916", "Si -3.165 11.054 38.918", "Ti 0.992 4.835 40.039", "Ti -1.911 3.861 41.201", "Si -2.228 7.977 40.060", "Si -3.476 5.657 40.122", "Si -6.337 4.548 41.267", "Si -5.185 7.016 41.266", "Ti -0.953 0.960 42.428", "Si -4.145 4.136 42.434", "Si -1.593 9.377 42.445", "Ti -1.884 3.823 36.472", "Ti -5.761 5.784 43.600", "Si -2.524 2.618 43.611", "Si -1.297 5.104 43.611", "Ti -4.798 2.901 44.789", "Ti -3.836 9.634 45.983", "Si -0.323 2.212 44.799", "Si 2.271 7.431 44.808", "Si -0.603 6.457 45.992", "Si 0.631 8.962 45.993", "Ti -2.872 6.744 47.177", "Ti -5.760 5.784 48.353", "Si 1.600 6.068 47.183", "Si 0.354 3.576 47.178", "Si -2.526 2.635 48.361", "Si -1.295 5.084 48.361", "Ti -4.799 2.898 49.555", "Ti -3.835 9.633 50.735", "Si -0.326 2.189 49.562", "Si 2.277 7.450 49.563", "Si -0.602 6.476 50.767", "Si 0.631 8.942 50.768", "Ti -2.873 6.745 51.897", "Ti -5.760 5.783 53.086", "Si 1.596 6.060 51.897", "Si 0.357 3.582 51.898", "Si -2.529 2.619 53.086", "Si -1.290 5.097 53.085", "Ti 0.013 7.712 43.602", "Si -4.449 8.388 43.618", "Si -3.224 10.879 43.618", "Ti 0.976 4.818 44.790", "Ti -1.911 3.860 45.987", "Si -2.244 7.988 44.808", "Si -3.498 5.507 44.798", "Si -6.380 4.536 45.990", "Si -5.141 7.033 45.989", "Ti -0.950 0.975 47.177", "Ti 0.014 7.709 48.352", "Si -4.176 4.143 47.178", "Si -1.573 9.350 47.183", "Si -4.449 8.405 48.363", "Si -3.222 10.862 48.363", "Ti 0.977 4.819 49.555", "Ti -1.911 3.859 50.736", "Si -2.249 7.967 49.563", "Si -3.495 5.529 49.562", "Si -6.375 4.555 50.769", "Si -5.145 7.012 50.770", "Ti -0.948 0.971 51.897", "Ti 0.014 7.708 53.086", "Si -4.179 4.135 51.897", "Si -1.568 9.356 51.898", "Si -4.454 8.393 53.086", "Si -3.215 10.872 53.085"], "doped": ["Si -3.531 3.839 7.873", "Si -3.879 5.763 9.159", "Si -1.946 1.889 10.519", "Si -1.900 3.807 11.879", "Si -3.823 11.487 13.239", "Si 0.031 1.857 14.600", "Si -1.892 9.536 15.961", "Si -5.734 3.755 17.323", "Si -3.531 7.689 7.875", "Si -3.879 9.614 9.160", "Si -1.947 5.738 10.519", "Si -1.900 7.657 11.878", "Si 0.027 3.788 13.239", "Si 0.030 5.707 14.600", "Si -5.742 5.687 15.961", "Si -5.734 7.605 17.322", "Si -7.380 3.839 7.875", "Si -0.028 1.913 9.161", "Si -1.946 9.588 10.518", "Si -5.750 3.807 11.879", "Si 0.026 7.638 13.239", "Si 0.030 9.556 14.600", "Si 1.958 5.687 15.961", "Si 1.965 7.605 17.323", "Si 0.321 3.838 7.875", "Si -0.029 5.763 9.159", "Si -5.796 5.738 10.520", "Si -5.750 7.658 11.879", "Si -3.823 3.788 13.239", "Si -3.819 5.707 14.600", "Si -1.892 1.837 15.961", "Si -1.885 3.755 17.322", "Si 0.317 7.688 7.872", "Si -0.027 9.613 9.159", "Si 1.902 5.739 10.519", "Si 1.949 7.657 11.879", "Si -3.823 7.638 13.239", "Si -3.819 9.556 14.600", "Si -1.892 5.687 15.961", "Si -1.885 7.605 17.323", "H -2.058 3.840 7.670", "H -4.098 3.837 6.500", "H -4.095 7.688 6.501", "H -2.058 7.689 7.674", "H -5.907 3.838 7.671", "H 3.602 7.690 6.502", "H -0.246 3.837 6.502", "H 1.794 3.838 7.672", "H 1.790 7.686 7.668", "H -0.251 7.690 6.500", "Si 0.043 7.585 18.684", "Si 0.050 9.504 20.045", "Si 1.976 5.634 21.407", "Si 1.981 7.553 22.768", "Si -3.785 7.531 24.128", "Si -3.778 9.449 25.488", "Si -1.847 5.573 26.849", "Si -1.843 7.490 28.204", "Si 0.087 3.623 29.586", "Si -3.807 3.736 18.683", "Si -3.800 5.654 20.044", "Si -1.873 1.785 21.406", "Si -1.865 3.703 22.768", "Si -3.791 11.382 24.128", "Si 0.064 1.750 25.489", "Si -1.859 9.435 26.860", "Si -5.697 3.662 28.221", "Si 0.087 7.463 29.561", "Si -3.807 7.586 18.684", "Si -3.801 9.504 20.045", "Si -1.872 5.634 21.406", "Si -1.864 7.552 22.766", "Si 0.064 3.682 24.128", "Si 0.074 5.601 25.489", "Si -5.705 5.580 26.844", "Si -5.703 7.495 28.203", "Si -3.771 3.629 29.587", "Si -3.807 11.435 18.684", "Si 0.049 1.805 20.045", "Si -1.873 9.484 21.406", "Si -5.718 3.704 22.766", "Si 0.059 7.535 24.132", "Si 0.061 9.456 25.492", "Si 2.002 5.582 26.850", "Si 2.006 7.506 28.204", "Si -3.774 7.459 29.549", "Si 0.042 3.736 18.683", "Si 0.050 5.653 20.045", "Si -5.722 5.634 21.405", "Si -5.713 7.551 22.767", "Si -3.791 3.684 24.126", "Si -3.778 5.600 25.489", "Si -1.862 1.738 26.850", "Si -1.846 3.648 28.225", "Si -7.625 3.674 29.578", "Si 0.075 5.540 30.941", "Si -5.667 5.519 32.384", "Si -5.604 7.528 33.677", "Si -3.921 3.543 35.247", "Si -4.905 5.546 36.200", "Si 0.106 9.373 30.917", "Si 2.045 5.537 32.232", "Si 2.104 7.414 33.612", "Si -3.710 7.391 35.119", "Si -3.809 9.291 36.623", "Si -3.779 5.550 30.955", "Si -1.856 1.701 32.346", "Si -1.909 3.638 33.714", "Si 4.001 7.295 35.023", "Si 0.351 1.638 36.237", "Si -3.768 9.402 30.854", "Si -1.853 5.535 32.312", "Si -1.856 7.486 33.608", "Si 0.113 3.613 34.878", "Si -0.454 6.061 36.550", "Si 0.092 1.727 31.001", "Si -1.855 9.349 32.197", "Si -5.661 3.468 33.639", "Si 0.138 7.492 34.831", "Si 0.460 9.167 36.447", "Ti -2.820 6.808 37.647", "Ti -5.810 5.853 38.724", "Si 1.716 6.146 37.733", "Si 0.546 3.979 37.757", "Si -2.440 2.747 39.043", "Si -1.280 5.127 38.931", "Ti -4.845 3.006 39.946", "Ti -3.878 9.717 41.171", "Si -0.205 2.432 40.197", "Si 2.124 7.462 40.161", "Si -0.603 6.573 41.256", "Si 0.576 9.062 41.250", "Ti -2.897 6.811 42.417", "Si 1.586 6.121 42.470", "Si 0.340 3.696 42.467", "Pt -1.248 1.014 37.935", "Ti -0.056 7.751 38.804", "Si -3.819 4.368 37.928", "Si -1.646 9.435 37.688", "Si -4.495 8.225 38.943", "Si -3.305 11.164 39.020", "Ti 1.024 4.965 40.076", "Ti -1.928 3.954 41.252", "Si -2.248 8.051 40.054", "Si -3.508 5.664 40.076", "Si -6.394 4.599 41.255", "Si -5.192 7.083 41.264", "Ti -0.972 1.059 42.421", "Si -4.190 4.196 42.427", "Si -1.626 9.442 42.423", "Ti -1.689 3.709 36.588", "Ti -5.778 5.848 43.599", "Si -2.548 2.685 43.622", "Si -1.316 5.187 43.629", "Ti -4.824 2.951 44.782", "Ti -3.851 9.693 45.977", "Si -0.340 2.271 44.798", "Si 2.251 7.499 44.800", "Si -0.616 6.520 45.992", "Si 0.618 9.023 45.993", "Ti -2.886 6.784 47.174", "Ti -5.770 5.829 48.351", "Si 1.589 6.112 47.182", "Si 0.340 3.619 47.176", "Si -2.531 2.679 48.361", "Si -1.303 5.127 48.363", "Ti -4.806 2.916 49.554", "Ti -3.838 9.660 50.733", "Si -0.332 2.215 49.564", "Si 2.269 7.473 49.559", "Si -0.599 6.501 50.765", "Si 0.631 8.960 50.771", "Ti -2.873 6.745 51.897", "Ti -5.760 5.783 53.086", "Si 1.596 6.060 51.897", "Si 0.357 3.582 51.898", "Si -2.529 2.619 53.086", "Si -1.290 5.097 53.085", "Ti -0.014 7.795 43.599", "Si -4.459 8.461 43.611", "Si -3.250 10.956 43.612", "Ti 0.965 4.882 44.796", "Ti -1.925 3.922 45.988", "Si -2.267 8.042 44.800", "Si -3.525 5.563 44.797", "Si -6.392 4.591 45.987", "Si -5.156 7.086 45.988", "Ti -0.961 1.013 47.176", "Ti 0.006 7.756 48.351", "Si -4.192 4.184 47.177", "Si -1.590 9.393 47.176", "Si -4.456 8.447 48.360", "Si -3.229 10.901 48.361", "Ti 0.971 4.841 49.555", "Ti -1.911 3.887 50.734", "Si -2.255 7.989 49.564", "Si -3.506 5.550 49.560", "Si -6.374 4.578 50.766", "Si -5.144 7.035 50.774", "Ti -0.948 0.971 51.897", "Ti 0.014 7.708 53.086", "Si -4.179 4.135 51.897", "Si -1.568 9.356 51.898", "Si -4.454 8.393 53.086", "Si -3.215 10.872 53.085"]}, "notes_on_the_results": {"warnings": ["At the interface r²SCAN puts Pt 1.68 eV lower in place of Si, so the main values aren't those of its lowest site."]}, "run_times": ["r²SCAN relaxation in our DFT code, 25 runs (205 to 206 atoms): 329 to 1,104 s each on 16 vCPUs (AMD EPYC, Intel Xeon).", "search of the dopant's sites with the learned potential PET-MAD (205 atoms): 823 s on 16 vCPUs (AMD EPYC).", "r²SCAN single point in our DFT code, 19 runs (2 to 205 atoms): 3 to 775 s each on 16 vCPUs (AMD EPYC, Intel Xeon).", "run in our DFT code that needed a larger machine (205 atoms): 1,088 s on 16 vCPUs (Intel Xeon).", "r²SCAN single point in our DFT code, 4 runs (205 to 410 atoms): 261 to 545 s each on 32 vCPUs (AMD EPYC).", "HSE06 single point in our DFT code, 8 runs (205 atoms): 195 to 546 s each on 32 vCPUs (AMD EPYC).", "HSE06 single point in our DFT code (2 atoms): 7 s on 16 vCPUs (AMD EPYC).", "HSE06 single point in our DFT code (6 atoms): 100 s on 16 vCPUs (AMD EPYC).", "r²SCAN relaxation in our DFT code, 3 runs (410 atoms): 339 to 616 s each on 32 vCPUs (AMD EPYC).", "r²SCAN band edges of a bulk crystal in our DFT code, 2 runs (2 atoms): 5 s each on 16 vCPUs (AMD EPYC).", "HSE06 band edges of a bulk crystal in our DFT code (2 atoms): 7 s on 16 vCPUs (AMD EPYC)."]}